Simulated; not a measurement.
{"formula": "La2CoFeO6", "space_group": "Fm-3m", "property": "Bader charges", "method": {"name": "r²SCAN+U (U = 2.3 eV on Co and 2.5 eV on Fe), with Bader's analysis of the density", "program": "our DFT code", "known_error": "In our tests on over 100 crystals, our DFT code's and VASP's mean charges of an element differed by 0.01 e in the median, and by about 0.3 e at most, in perchlorates, where our DFT code's match a calculation with all the electrons."}, "notes": ["A Bader charge is not an oxidation state: in a salt it's usually smaller, and in an alloy it also counts how the atoms share the space.", "Our own script averages the atoms' charges, and gives any maximum of the density on a bond between two like atoms of a non-metal or metalloid to those atoms.", "The remaining notes are on the crystal's structure and ground state.", "In our tests on oxides, the gap in r²SCAN with a U missed measured ones by 0.5 eV on average, and was about as often too wide as too narrow.", "r²SCAN+U can choose the wrong magnetic order, or give one to a crystal that really has none."], "caution": "The crystal's structure or ground state is in some doubt; see the notes after the results.", "structure": {"cell": {"a": 7.695}, "sites": [["La", "8c", 0.25, 0.25, 0.25], ["Co", "4a", 0, 0, 0], ["Fe", "4b", 0.5, 0.5, 0.5], ["O", "24e", 0.2455, 0, 0]], "relaxed_in": "r²SCAN+U (U = 2.3 eV on Co and 2.5 eV on Fe)", "starting_structure": "a calculated one from the Open Quantum Materials Database"}, "values": {"mean_charges_e": {"La": 2.17, "Co": 1.51, "Fe": 1.92, "O": -1.29}, "mean_basin_volumes_Å3": {"La": 17.3, "Co": 6.7, "Fe": 6.7, "O": 11.0}}, "ground_state": {"method": "r²SCAN+U", "program": "our DFT code", "energy_above_hull_meV_per_atom": 31, "magnetic_order": "antiferromagnetic"}, "notes_on_the_results": {"notes": ["The remaining notes are on the crystal's structure and ground state.", "The crystal lies 31 meV per atom above another structure of this formula, one from the Materials Project in space group P2_1/c."]}, "run_times": {"this_property": ["Our DFT code, r²SCAN+U single point with Bader charges (20 atoms, 256 k-points, spin-polarised): 22 s on 16 vCPUs (AMD EPYC)."]}}